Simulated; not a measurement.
{"formula": "LaCu2SnN", "space_group": "Cmcm", "property": "orbital make-up of the electronic states", "method": {"name": "r²SCAN, with Löwdin's projections of the states", "program": "our DFT code", "known_error": "In our tests on 61 crystals, our DFT code and VASP agreed within 0.05 eV on a centre and 1 point on a share nine times in ten, but another choice of orbitals often changes a share by 10 to 60% of itself, and typically moves a centre by 0.1 eV, or by 0.3 for an early metal's d and 0.7 for a metal's p."}, "notes": ["Our DFT code projects the states on free atoms' orbitals, made orthogonal by Löwdin's method, and our own script averages over energy, so counts and shares are approximate.", "A shell's centre is the mean energy of the middle 80% of its filled states, over all its element's atoms, and its marks are the means around their 10% and 90% points. Its count includes its share of the bonds, so a formally empty shell has one too.", "What a shell has below the lowest energy that is counted, as in the 2s bands of N, O and F, is left out, so its count can be short.", "Energies are from the Fermi level, and states are counted down to −12 eV, or −17 for Sn 5s. A shell may have gaps between its marks, so its centre is a mean and needn't be a level. Weight in a distant band can pull a mark far out, and the centre too.", "Densities of states are of both spins, and are converged to about 5%, except beside narrow peaks and in dips. Those at the Fermi level are averaged over about 0.1 eV, so beside a steep edge they take in its tail.", "The rest of the states lies in shells that aren't named, such as most elements' outer s, or in no orbital, as between the atoms. Most metals' empty p shells aren't projected on, so their neighbours' counts and shares take in part of that weight.", "The d shell of La is wide enough to take in part of the neighbours' states, so its weight in the filled states and at the Fermi level can be too high.", "The f shell of La is empty in the free atom, so its count is mixed in from other states, and its weight in the filled states and at the Fermi level depends much on the projection.", "These states are calculated without spin–orbit coupling, which would split Sn 5p."], "structure": {"cell": {"a": 3.691, "b": 13.65, "c": 6.978}, "sites": [["La", "4c", 0, 0.4638, 0.25], ["Cu", "8f", 0, 0.1387, 0.0676], ["Sn", "4c", 0, 0.7428, 0.25], ["N", "4a", 0, 0, 0]], "relaxed_in": "r²SCAN", "starting_structure": "a calculated one from the Alexandria database"}, "values": {"filled_shells": {"La 5d": {"electrons_per_atom": 1.7, "centre_eV": -2.8, "lower_mark_eV": -5.9, "upper_mark_eV": -0.8}, "La 4f": {"electrons_per_atom": 0.2, "centre_eV": -1.9, "lower_mark_eV": -4.6, "upper_mark_eV": -0.4}, "Cu 3d": {"electrons_per_atom": 9.6, "centre_eV": -3.13, "lower_mark_eV": -4.2, "upper_mark_eV": -1.8}, "Sn 5s": {"electrons_per_atom": 1.5, "centre_eV": -7.47, "lower_mark_eV": -9.3, "upper_mark_eV": -2.5}, "Sn 5p": {"electrons_per_atom": 3.0, "centre_eV": -2.74, "lower_mark_eV": -5.4, "upper_mark_eV": -0.5}, "N 2p": {"electrons_per_atom": 4.1, "centre_eV": -3.14, "lower_mark_eV": -5.4, "upper_mark_eV": -1.0}}, "states_at_the_fermi_level_per_eV_per_atom": 0.26, "mean_states_per_eV_per_atom_in_ranges_from_the_fermi_level": {"−1.5 to 0 eV": 0.52, "−0.3 to 0 eV": 0.29, "0 to 0.3 eV": 0.22, "0 to 1.5 eV": 0.23}, "shares_at_the_fermi_level_percent": {"Sn 5p": 40, "Cu 3d": 20, "N 2p": 12, "La 5d": 11, "La 4f": 4, "Sn 5s": 4, "the rest": 9}, "states_at_the_fermi_level_per_eV_per_atom_of_its_element": {"La 5d": 0.14, "La 4f": 0.052, "Cu 3d": 0.13, "Sn 5s": 0.051, "Sn 5p": 0.52, "N 2p": 0.16}}, "ground_state": {"method": "r²SCAN", "program": "our DFT code", "energy_above_hull_meV_per_atom": 70, "magnetic_order": "none"}, "notes_on_the_results": {"notes": ["Within 1.5 eV of the Fermi level the density of states, per eV and atom and averaged over about 0.1 eV, is highest (0.90) at the lower end of that range. Within 1.5 eV of the Fermi level it is lowest (0.20) at +0.40 eV."]}, "run_times": {"this_property": ["Our DFT code, r²SCAN single point with density of states (10 atoms, 500 k-points, 3,240-point k-mesh for the density of states): 44 s on 16 vCPUs (AMD EPYC)."]}}